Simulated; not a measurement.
{"fragment": "Al(CH2CHCH2)I", "formula": "AlC3H5I", "face": "RhAl(110)", "about": "Part of a network of reactions for the thermal atomic layer deposition of RhAl on itself. The slab was cut from the crystal at rev-vdW-DF2's lattice (a = 2.990 Å), and is 6.4 Å thick, with its lowest 50% of atoms held and Al and Rh outermost. In rev-vdW-DF2 it had the lowest surface energy of 8 endings of 5 low-index faces that aren't polar, each in its smallest cell, at chemical potentials midway between those of the film's equilibria with its two neighbouring solids. In rev-vdW-DF2's tests of this slab with Cl, CO and an adatom, a finer k-mesh than the energies' moved an energy of adsorption by up to 0.04 eV (2.3%), a wider cell (where the site was the same) by 0.009 eV (0.5%), and more held layers by 0.06 eV (3.7%), where the percentages are of those energies' mean size.", "method": "Plane-wave PAW DFT. rev-vdW-DF2 made the structures and vibrations, from starts that learned potentials proposed, and r²SCAN+rVV10, optB88-vdW and RPBE are single points on those structures. optB88-vdW is close kin to rev-vdW-DF2, so their agreement shows little, and RPBE has no dispersion, so it binds large fragments too weakly. A star marks what is adsorbed. Each fragment is alone in its cell on a clean face, where a film that grows is crowded and rough. Energies are electronic, with no zero-point energy unless they say so. The slab is Al32Rh32, with its lowest 32 atoms held, in a cell of 1.01 nm² by 25 Å, with a dipole correction. Its k-mesh is 2×2 shifted for structures and 3×3 for energies, which are extrapolated from a Gaussian smearing of 0.2 eV. Each energy had a search for lower electronic states. rev-vdW-DF2's also tested for a magnet, and the other methods have spin only where it found one. Free molecules and solids were relaxed in rev-vdW-DF2 too, in cells and meshes of their own, and each method has one cutoff for them and the slab. Atoms count as bonded within 1.22 times the sum of their covalent radii plus 0.1 Å, and hollows of different stacking aren't told apart. Wavenumbers are with the slab held still, so by the reduced mass the stretch of a bond to one of its atoms is too low, by up to about half where that atom is much the lighter.", "search": "The learned potential PET-MAD relaxed 112 starts, which were made by docking it at random sites. It then tried 96 changes to the lowest. Another learned potential relaxed 144 more starts. DFT relaxed 5 of the proposed structures.", "known_errors": ["Against 9 binding energies of H, O and small molecules on Ru, Rh and Ir, derived from measurements, the mean absolute error was 0.33 eV (29% of the mean size) in rev-vdW-DF2, 0.49 (43%) in r²SCAN+rVV10, 0.33 (29%) in optB88-vdW and 0.29 (25%) in RPBE. In rev-vdW-DF2, all of them were too strong. RPBE's error is mostly that of NH₃ and two alkanes, which it binds too weakly or not at all. In rev-vdW-DF2, 7 differences between them of over 0.2 eV (0.61 on average) were 25% off, and 100% had the right sign. So rev-vdW-DF2 missed our pass mark (0.2 eV and 25%, with differences under 50% off and 85% right in sign). Trends between faces are barely tested. No measured case had a halogen, a precursor or a large ligand, or was on Mo or a compound.", "In all 26 whole reactions that were checked against tabulated enthalpies (of metal halides, carbonyls and RuO₄), all four methods put the way from the gaseous precursor to the film too far uphill, by a mean 1.6 to 1.9 eV a molecule (47% to 57% of the mean size). Their spread doesn't show this error, and how it's shared among the steps is unknown.", "A random 75 early fragments were searched again, about three times as hard and from another seed. In rev-vdW-DF2 that found a state over 0.1 eV lower (3% of a mean formation energy) in 6 of them, by at most 0.8 eV. The larger ones among them had had about 50 to 65 starts on PET-MAD, where later ones have 112."], "first_starts_that_became_something_else_on_PET-MAD": {"Al(CH2CHCH2)* + I*": 82}, "formation_energy_eV": {"reaction": "Al(solid) + 3 CH4(g) + HI(g) → Al(CH2CHCH2)I* + 4 H2(g)", "rev-vdW-DF2": -0.16, "r²SCAN+rVV10": -0.11, "optB88-vdW": -0.25, "RPBE": 1.49, "range": "1.74 eV, 346% of their mean size (0.14 eV without RPBE)", "signs": "differ, but only by RPBE's"}, "in_rev-vdW-DF2": {"bonded": "Al to 1 Al and 2 Rh; C to 1 Rh (×2); I to 1 Rh", "bonds_to_the_slab_Å": {"Al1–Rh(s)": [2.37, 2.85], "Al1–Al(s)": [2.71], "C2–Rh(s)": [2.23], "C5–Rh(s)": [2.39], "I10–Rh(s)": [2.86]}, "own_bonds_Å": {"C2–C5": 1.41, "Al1–C7": 2.02, "C5–C7": 1.5, "Al1–I10": 2.68}, "bader_charge_e": 0.5, "bader_charges_e": {"Al1": 1.79, "C2": -0.12, "C5": -0.09, "C7": -0.62, "I10": -0.54}, "work_function_eV": {"clean": 5.05, "with_it": 4.35}, "d_band_centre_of_the_bonded_atoms_when_clean_eV": -1.61, "largest_move_of_a_slab_atom_Å": 0.23, "wavenumbers_cm-1": "32 42 77 97 107 150 182 201 310 330 366 395 582 604 743 887 924 940 1015 1047 1162 1212 1334 1373 1449 2888 2947 2987 3003 3082", "poses_and_their_eV_above_it_on_the_structures_mesh": [["Al to 1 Al and 2 Rh; C to 1 Rh (×2); I to 1 Rh", 0.0], ["Al to 1 Al and 2 Rh; C to 1 Rh (×2); I to 1 Rh", 0.06], ["Al to 1 Rh; C to 1 Rh; I to 1 Rh", 0.12]], "structure_Å": "Al1 0.00 0.00 1.92; C2 3.91 -1.69 2.19; H3 4.95 -1.41 2.40; H4 3.64 -2.70 2.50; C5 2.92 -0.69 2.28; H6 3.30 0.34 2.40; C7 1.55 -0.92 2.84; H8 1.56 -0.57 3.89; H9 1.31 -2.00 2.86; I10 -2.15 -1.34 2.78; Al(s) 0.98 -1.36 -0.21; Rh(s) 0.08 1.16 -0.15; Rh(s) -1.61 -1.31 -0.03; Rh(s) 3.51 -1.28 0.03"}, "run_times": ["a search for a fragment's poses with the learned potential PET-MAD (74 atoms): 1,042 s on 16 vCPUs (Intel Xeon).", "relaxations with a learned potential, and not DFT (74 atoms): 32 s on one shared H100.", "rev-vdW-DF2 relaxation of a slab, 6 runs (64 to 74 atoms): 21 to 206 s each on 16 vCPUs (AMD EPYC, Intel Xeon).", "rev-vdW-DF2 single point on a slab, with a search for lower electronic states, 3 runs (64 to 74 atoms): 12 to 168 s each on 16 vCPUs (AMD EPYC).", "r²SCAN+rVV10 single point on a slab, with a search for lower electronic states, 2 runs (64 to 74 atoms): 72 to 296 s each on 16 vCPUs (AMD EPYC, Intel Xeon).", "optB88-vdW single point on a slab, with a search for lower electronic states, 2 runs (64 to 74 atoms): 21 to 114 s each on 16 vCPUs (AMD EPYC, Intel Xeon).", "RPBE single point on a slab, with a search for lower electronic states, 2 runs (64 to 74 atoms): 18 to 85 s each on 16 vCPUs (AMD EPYC, Intel Xeon).", "rev-vdW-DF2 force constants of an adsorbate by finite differences in the DFT code, 2 runs (74 atoms): 268 to 740 s each on 16 vCPUs (AMD EPYC, Intel Xeon)."]}